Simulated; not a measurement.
{"subject": "Segregation of B as an interstitial to the coincidence interface of Si-terminated NiSi2(111) with N-terminated TiN(111)", "series": ["Guests as interstitials at the coincidence interface of Si-terminated NiSi2(111) with N-terminated TiN(111), in which the guest changes", "B as an interstitial at the interfaces of NiSi2 (fluorite), in which the other material or the faces that meet changes"], "method": "Plane-wave PAW r²SCAN, at a cutoff of 510 eV, with no spin–orbit coupling, zero-point energy or entropy. The periodic cell has 192 sites and one guest for every 0.88 nm² of the interface, 10.1 Å from its images. Its size is fixed, and its second interface, whose atoms are held, is 16.2 Å away across the NiSi2. The learned potential PET-MAD proposed forms at the interface from 66 starts. r²SCAN relaxed 6 of those forms, mostly the likeliest to be lowest. The perfect crystal, in a cell of 96 sites, was searched likewise. The potential also started the guest on the host's sites, with that atom pushed into a hole or onto the face, and in further holes. Forms that DFT found lower from those are included. Throughout, the perfect crystal included, the guest is an added atom. It may prefer another sort of site, which isn't compared here. A guest beside a vacancy wasn't tried, and a large one may lie lower there. Nor was it tried on the sites of the TiN or inside that, where it may lie lower. Relaxations ran to 0.015 eV/Å, looser than the program's default, on 4 k-points with a Gaussian smearing of 0.25 eV. Each energy is a single point on 27 k-points, at a smearing of 0.15 eV, with a search for lower electronic states, extrapolated to no smearing. In those the program solves a few k-points and interpolates to the rest, which isn't its default, and the search's trials take a coarser mesh. The other cells' meshes are about as dense. The other methods are such single points on r²SCAN's lowest structures, scaled to their own volume of NiSi2: PBEsol (480 eV, lengths × 1.0007) and RPBE (480 eV, lengths × 1.0174). Neighbours are an element's atoms up to 1.25 times as far as its nearest. A segregation energy is a form's energy less that of the guest's lowest form in the perfect crystal, so a negative one means that the interface binds it. Whether the guest would dissolve or precipitate isn't tested.", "known_errors": "In our tests on 6 cases at interfaces, twice the area moved the lowest segregation energy by 0.04 eV on average (8% of the mean size, and at most 0.11 eV), and the change in the work of separation by 0.07 eV on average (8% of the mean size, and at most 0.18 eV). Harder searches on other potentials found a form over 0.05 eV lower, in the bulk or at the interface, in none of 20 random cases, and on the faces in 4 of 20. None of those tests had a compound wire or SiO2. An added guest in a conducting compound has many forms. ", "lab_check": "Too few measurements could be compared to pass or fail our segregation energies at interfaces. Against the only one, a loosely measured enthalpy at Al's interface with Al₂O₃, r²SCAN bound the guest too weakly, by 57% of the measured size.", "clean_interface": {"method": "r²SCAN", "surface_cells_of_wire_and_partner": [7, 12], "angle_between_their_shortest_lattice_vectors_deg": 10.9, "wire_strain_percent": 0, "partner_principal_strains_percent": [-2.8, -2.8], "wire_thickness_A": 16.2, "partner_thickness_A": 8.8, "wire_atoms_in_a_full_layer": 21, "wire_atoms_added_at_the_interface": 3, "wires_outer_layers": [{"atoms": 24, "spacing_from_the_partners_first_layer_A": 2.59}], "pairs_across_the_interface": {"Ni-N": {"shortest_A": 3.07}, "Ni-Ti": {"shortest_A": 3.98}, "Si-N": {"shortest_A": 1.75, "within_2.18_A": {"pairs_per_nm2": 18.2, "mean_A": 1.8}}, "Si-Ti": {"shortest_A": 2.71, "within_3.25_A": {"pairs_per_nm2": 17.1, "mean_A": 2.85}}}, "a_layer_of_the_wire": "It has 3 planes, over which its values are means. The outermost plane is 1.34 Å from the partner's first layer.", "work_of_separation_J_m2": 2.69, "parted_face": "The faces keep the interface's own arrangement or number of atoms, so they aren't both perfect.", "work_of_adhesion_against_a_perfect_face_J_m2": 2.26, "work_of_parting_one_layer_within_the_wire_J_m2": 2.46, "doubts": ["Some of these results are doubtful; see the notes after them."], "found_by": "learned potentials' searches over translations and the number of the wire's formula units, with the lowest forms relaxed in r²SCAN. The orientation and termination were chosen, and the interface was kept sharp.", "antisites": "The clean interface already has Si on a site of the crystal's Ni (1.7 Å from the plane) and Ni on a site of the crystal's Si (4.1 Å from the plane). Sites here are named by their atoms in the clean cell. So a guest or vacancy in such an atom's place is really on the other sublattice, and its binding includes that antisite's removal, while the other element in its place restores the crystal's order.", "notes_on_the_results": {"doubts": ["At this strain the bare N-terminated face is metastable. "]}}, "in_the_perfect_crystal": [{"form": "interstitial", "r²SCAN": {"nearest_site_of_the_clean_cell_A": 0.77, "guest_to_neighbours_A": {"Ni": [1.9], "Si": [2.05, 2.05, 2.06, 2.06]}, "guest_Voronoi_volume_A3": 10.6, "largest_move_of_the_host_A": 1.13, "guest_Bader_charge_e": -1.67}}, {"form": "interstitial", "r²SCAN": {"nearest_site_of_the_clean_cell_A": 1.32, "guest_to_neighbours_A": {"Ni": [1.89], "Si": [1.92, 1.92, 2.08, 2.09]}, "guest_Voronoi_volume_A3": 10.3, "largest_move_of_the_host_A": 0.58, "guest_Bader_charge_e": -2.0, "above_the_lowest_eV": 0.1}}], "at_the_interface": [{"form": "interstitial, 0.3 Å from the plane", "such_places_per_nm2": 1.14, "r²SCAN": {"nearest_site_of_the_clean_cell_A": 1.65, "guest_to_neighbours_A": {"N": [1.47, 1.52], "Ni": [1.99]}, "guest_Voronoi_volume_A3": 8.7, "largest_move_of_the_host_A": 0.39, "guest_Bader_charge_e": 1.38, "segregation_energy_eV": -3.76}}, {"form": "interstitial, 0.6 Å from the plane", "such_places_per_nm2": 1.14, "r²SCAN": {"nearest_site_of_the_clean_cell_A": 1.27, "guest_to_neighbours_A": {"N": [1.39], "Ni": [1.91]}, "guest_Voronoi_volume_A3": 11.6, "largest_move_of_the_host_A": 0.58, "guest_Bader_charge_e": 0.54, "segregation_energy_eV": -3.6}}, {"form": "interstitial, 2.1 Å from the plane", "such_places_per_nm2": 1.14, "r²SCAN": {"nearest_site_of_the_clean_cell_A": 1.87, "guest_to_neighbours_A": {"Si": [2.01, 2.27, 2.3, 2.49], "Ni": [2.08, 2.19, 2.26]}, "guest_Voronoi_volume_A3": 11.3, "largest_move_of_the_host_A": 0.22, "guest_Bader_charge_e": -0.89, "segregation_energy_eV": -3.51}}, {"form": "interstitial, 0.6 Å from the plane", "such_places_per_nm2": 1.14, "r²SCAN": {"nearest_site_of_the_clean_cell_A": 1.46, "guest_to_neighbours_A": {"N": [1.35], "Ni": [1.8]}, "guest_Voronoi_volume_A3": 11.4, "largest_move_of_the_host_A": 0.33, "guest_Bader_charge_e": 0.95, "segregation_energy_eV": -3.42}}, {"form": "interstitial, 0.3 Å from the plane", "such_places_per_nm2": 1.14, "r²SCAN": {"nearest_site_of_the_clean_cell_A": 1.74, "guest_to_neighbours_A": {"N": [1.5, 1.53], "Ni": [2.04]}, "guest_Voronoi_volume_A3": 8.9, "largest_move_of_the_host_A": 0.38, "guest_Bader_charge_e": 1.43, "segregation_energy_eV": -3.39}}, {"form": "interstitial, 0.6 Å from the plane", "such_places_per_nm2": 1.14, "r²SCAN": {"nearest_site_of_the_clean_cell_A": 1.53, "guest_to_neighbours_A": {"N": [1.39]}, "guest_Voronoi_volume_A3": 10.4, "largest_move_of_the_host_A": 0.24, "guest_Bader_charge_e": 0.52, "segregation_energy_eV": -3.19}}], "lowest_form": {"segregation_energy_eV": {"r²SCAN": -3.76, "PBEsol": -3.88, "RPBE": -3.19}, "agreement": "The methods agree on the sign. In r²SCAN, PBEsol and RPBE the interface binds the guest. They span 0.69 eV, or 18% of the largest."}, "cohesion": {"method": "The cell is parted between its two materials by 13 Å of vacuum, with a dipole correction, and relaxed. The change in the work of separation is the guest's energy on the faces less that in its lowest form at the interface (Rice and Wang's measure), so a positive one strengthens it and a negative one embrittles it. This is ideal brittle parting, with no plasticity, and it matters only as far as the guest gathers there. r²SCAN relaxed 8 of the potential's forms on the faces. The two materials stay joined at the cell's second interface.", "lab_check": "This sort missed its lab check, of the sign of a guest's effect on adhesion. With the guest in the lowest form that counted on either face, r²SCAN (in some cases r²SCAN+rVV10) had the right sign in 12 of 13 cases where it lowers a measured adhesion, and in 6 of 11 where it raises one (3 of 11 before we found values on oxides' faces unsound, and stopped counting them). With the guest kept on the wire's face those were 9 of 13 and 9 of 11. Most of the measurements are loose, and a bare face can be far more reactive than a real one.", "doubts": ["Some of these results are doubtful; see the notes after them."], "with_the_guest_on_the_face_of_the_wire": {"form": "added, 0.3 Å beneath the outermost plane of the face of NiSi2, though open to the vacuum", "r²SCAN": {"guest_to_neighbours_A": {"Si": [1.96, 2.11, 2.12, 2.24], "Ni": [2.18]}, "largest_move_of_the_host_A": 1.2, "guest_Bader_charge_e": -1.4, "change_in_work_function_eV": -0.02, "segregation_energy_eV": -3.17}, "change_in_work_of_separation_eV_per_guest": {"r²SCAN": 0.59, "PBEsol": 0.92, "RPBE": 0.57}, "at_this_coverage": {"r²SCAN": {"J_m2": 0.11, "percent_of_the_clean_work": 4.0}}, "agreement": "The methods agree on the sign. In r²SCAN, PBEsol and RPBE it raises the work of this parting, which isn't the easiest. They span 0.35 eV, or 38% of the largest."}, "with_the_guest_on_the_face_of_the_other_material": {"form": "added, 0.4 Å beyond the outermost plane of the face of TiN", "r²SCAN": {"guest_to_neighbours_A": {"N": [1.48, 1.48, 1.48]}, "largest_move_of_the_host_A": 0.28, "guest_Bader_charge_e": 2.21, "change_in_work_function_eV": -0.93, "segregation_energy_eV": -6.21}, "change_in_work_of_separation_eV_per_guest": {"r²SCAN": -2.45, "PBEsol": -2.57, "RPBE": -2.19}, "at_this_coverage": {"r²SCAN": {"J_m2": -0.45, "percent_of_the_clean_work": -16.6}}, "agreement": "The methods agree on the sign. In r²SCAN, PBEsol and RPBE it lowers the work of separation of the interface. They span 0.38 eV, or 15% of the largest."}, "notes_on_the_results": {"doubts": ["The clean NiSi2 parts more easily within itself, so this isn't where the joint would break, and its own atoms may also gain by staying on the other face.", "So its faces are metastable, and the value of a guest that disturbs them is unsure by up to about 1.0 eV."]}}, "structure": {"about": "The lowest form at the interface, relaxed in r²SCAN, in Å, from the guest outwards. The interface is normal to z.", "cell": [[9.52, 3.298, 0.0], [-7.616, 6.596, 0.0], [-0.016, -0.353, 24.929]], "atoms": "B 0.00 0.00 0.00; N 0.52 -1.12 0.80; N -0.32 1.36 0.61; Ni -0.15 -0.23 -1.97; Si -0.08 1.92 -1.15; Ti -0.94 -0.06 2.15; Si -2.16 -1.00 -0.85; N -2.45 -0.70 0.88; N 2.43 1.11 0.91; Si 1.70 -2.30 -0.03; Ti 1.95 -0.55 2.29; Ti 0.94 2.13 2.18; Si 1.89 0.72 -2.71; Si -1.91 0.94 -2.79; N 0.66 0.53 3.40; Ti 0.01 -2.76 2.27; N 3.10 -1.58 0.87; Si 3.65 0.00 0.08; Si 0.06 -2.36 -2.82; Si 2.64 2.73 0.13; Ti -1.88 2.64 2.00; N -1.43 -3.47 1.05; N -1.26 -1.69 3.37; Ni 1.87 2.92 -2.03; N 1.22 -3.78 0.95; N -2.18 1.03 3.31; Ni -1.82 3.07 -2.09; N -3.51 2.13 0.79; Ti -2.83 -2.32 2.03; Si -2.10 -3.36 -1.47; N 1.47 3.86 0.94; Ti -3.77 0.47 1.93; Si 0.03 -0.22 -4.27; Ni -3.81 -0.05 -2.13; Ni 2.04 -3.31 -2.00; Si -3.70 2.10 -1.01; N 1.66 -2.25 3.39; Si -0.26 -4.43 0.13; Ni 3.98 -0.20 -2.07; N -0.30 3.22 3.38; Si 3.94 2.00 -1.70; Ti 0.37 -1.12 4.62; Ti 3.91 1.62 2.31; Ni -0.21 -4.45 -2.00; N 3.54 -0.07 3.46; Ti -0.56 1.61 4.65; Ti 2.98 -3.40 2.14; Si 0.03 4.18 -2.84; N 2.56 2.71 3.45; N 5.02 0.43 1.07; Ti -2.51 -0.61 4.57; Si -3.69 -2.34 -2.95; Ti 2.26 1.08 4.67; Si 3.92 -2.38 -2.72; N -4.03 -1.16 3.37; Ti 4.82 -1.23 2.20; Ni 1.96 0.84 -5.10; Ni -1.79 -3.52 -3.88; Ni -1.84 0.86 -5.15; N -5.47 -0.06 1.06; N -0.29 -4.44 3.42; Si -1.84 3.07 -4.34; Si 1.95 3.04 -4.32; Ni 0.14 -2.35 -5.16; Si -3.77 -0.16 -4.38; Si 3.89 -0.24 -4.34; Si 2.01 -3.43 -4.28; Ti 3.22 -1.70 4.66; Ti -1.56 -3.36 4.62; N -0.88 -0.01 5.87; Si 5.83 -1.72 -0.78; Ti -3.43 2.11 4.62; Ti 1.32 3.80 4.66; Si 0.07 1.94 -5.87; Ti 1.34 -3.88 4.64; N -4.96 1.58 3.39; N 1.97 -0.60 5.87; Si -1.82 -1.38 -5.82; N 4.50 -2.86 3.38; Si 2.01 -1.33 -5.89; N 0.98 2.17 5.92; N 0.04 -2.79 5.80; Si -5.80 1.07 -2.67; N 6.04 -2.21 0.91; Ni 0.06 4.09 -5.16; N -1.85 2.69 5.95; Ni -3.79 -2.36 -5.20; N -2.82 -2.23 5.85; Ni 3.93 -2.41 -5.16; Ti 5.10 0.47 4.66; N -3.73 0.49 5.90; Ti -6.56 1.09 2.33; Ti -5.31 -0.06 4.66; Ti 0.78 0.50 7.17; Si -3.75 1.99 -5.86; N 3.86 1.60 5.91; N 6.37 -0.63 3.39; Si 3.83 2.02 -5.82; Ti -1.13 -1.65 7.01; Si -0.03 -4.54 -5.75; N 2.94 -3.41 5.88; Ti -2.12 1.01 7.20; Ti 1.61 -2.37 7.02; Ni -5.69 0.95 -5.07; Si -1.82 0.85 -7.43; N 4.80 -1.18 5.92; Si 1.97 0.85 -7.40; Si 0.08 -2.42 -7.42; Ti -0.26 3.32 7.23; Ti 6.05 -2.29 4.65; Ti 3.54 -0.12 7.16; Ti 2.53 2.73 7.15; Ti 7.58 -1.77 2.17; Ti -4.02 -1.12 7.14; Ti -0.37 -4.37 7.04; N 0.48 -1.19 8.20; Si 5.87 -1.27 -5.80; N -0.50 1.60 8.26; Ni 0.08 1.97 -8.21; Si 0.08 4.18 -7.42; Ni -1.81 -1.32 -8.22; Ni 2.00 -1.34 -8.23; Si -3.72 -2.43 -7.44; N -2.36 -0.69 8.33; Si 3.91 -2.42 -7.43; N 2.38 1.06 8.43; N -6.63 1.04 5.86; Ti -5.08 1.51 7.17; Ti 4.42 -2.82 7.23; N -1.56 -3.21 8.20; Si 0.09 -0.23 -8.97; N 3.08 -1.77 8.36; N -3.48 2.05 8.26; N 1.22 -3.99 8.20; Ni -3.73 1.96 -8.19; Ni 3.86 1.99 -8.12; Si -5.67 0.91 -7.37; N 1.33 3.95 8.37; Ti 6.34 -0.51 7.16; Si -1.82 3.07 -8.95; Si 1.99 3.08 -8.94; Si -3.75 -0.24 -8.93; Si 3.89 -0.20 -8.94; N 7.60 -1.69 5.88; Si 1.69 -1.54 9.50; Si -1.83 -3.52 -8.97; Si 1.99 -3.54 -8.96; N 5.06 0.59 8.42; Si -1.86 -1.99 9.50; N -5.38 -0.16 8.41; Si -0.09 1.57 9.94; Ni 5.80 -1.32 -8.21; Si 3.87 1.60 9.30; N 6.02 -2.17 8.27; Ni 1.95 0.57 10.49; Si 0.10 1.97 -10.53; Si -3.69 1.72 9.94; Si -1.81 -1.34 -10.54; Si 1.99 -1.35 -10.54; Ni -1.93 0.46 10.74; Ni 0.07 -2.81 10.70; Si 0.02 -0.61 11.25; Ni 0.11 -0.21 -11.29; Si 3.88 1.97 -10.45; Ni -7.55 1.99 -8.20; Si -3.73 1.94 -10.52; Ni 0.14 3.73 10.72; Si 5.86 -1.82 9.94; Ni 3.89 -2.72 10.72; Si -1.84 2.69 11.30; Ni 2.03 3.07 -11.24; Si 2.05 2.72 11.33; Ni -1.82 3.06 -11.30; Ni -3.75 -0.29 -11.23; Ni -5.58 0.46 10.49; Ni 3.87 -0.20 -11.24; Ni 5.71 0.45 10.48; Si -3.75 -0.69 11.33; Si 3.81 -0.56 11.33; Ni -1.86 -3.53 -11.30; Ni 2.00 -3.58 -11.29; Si -1.82 -3.94 11.24; Si 1.99 -3.87 11.25; Si 5.78 -1.33 -10.53; Si -7.29 1.73 9.51; Si -1.85 0.81 -11.99; Si 0.09 -2.44 -12.02; Si 1.99 0.90 -12.14; Si 0.13 4.16 -12.00; Si 3.86 -2.39 -12.00; Si -7.54 1.97 -10.53; Si -5.60 0.83 -12.14; Si 5.76 0.84 -12.14"}, "run_times": ["relaxations with the learned potential PET-MAD, which propose the guest's sites, 4 runs (96 to 192 atoms): 230 to 608 s each on 16 vCPUs (AMD EPYC).", "r²SCAN relaxation, 22 runs (96 to 193 atoms): 87 to 855 s each on 8 vCPUs (AMD EPYC, AMD EPYC 9755, Intel Xeon).", "r²SCAN single point, with a search for lower electronic states, in the DFT code, 3 runs (96 to 97 atoms): 320 to 442 s each on 8 vCPUs (AMD EPYC).", "PBEsol stresses of the perfect crystal, for its lattice, in the DFT code (3 atoms): 6 s on 16 vCPUs (AMD EPYC).", "PBEsol single point, with a search for lower electronic states, in the DFT code, 2 runs (96 to 97 atoms): 218 to 231 s each on 8 vCPUs (AMD EPYC, Intel Xeon).", "RPBE stresses of the perfect crystal, for its lattice, in the DFT code (3 atoms): 6 s on 16 vCPUs (AMD EPYC).", "RPBE single point, with a search for lower electronic states, in the DFT code, 2 runs (96 to 97 atoms): 277 to 337 s each on 8 vCPUs (AMD EPYC, Intel Xeon).", "r²SCAN single point, with a search for lower electronic states, in the DFT code, 5 runs (192 to 193 atoms): 48 to 88 s each on one H100.", "r²SCAN single point, with a search for lower electronic states, in the DFT code, 6 runs (193 atoms): 864 to 1,461 s each on 16 vCPUs (AMD EPYC, Intel Xeon).", "PBEsol single point, with a search for lower electronic states, in the DFT code (193 atoms): 673 s on 16 vCPUs (Intel Xeon 6975P-C).", "PBEsol single point, with a search for lower electronic states, in the DFT code, 5 runs (192 to 193 atoms): 30 to 45 s each on one H100.", "RPBE single point, with a search for lower electronic states, in the DFT code (193 atoms): 1,599 s on 16 vCPUs (Intel Xeon).", "RPBE single point, with a search for lower electronic states, in the DFT code, 5 runs (192 to 193 atoms): 27 to 58 s each on one H100.", "r²SCAN relaxation, 4 runs (192 atoms): 22 to 36 s each on one H100.", "r²SCAN relaxation, 14 runs (192 to 193 atoms): 251 to 1,270 s each on 16 vCPUs (AMD EPYC, AMD EPYC 9755, Intel Xeon, Intel Xeon 6975P-C)."]}